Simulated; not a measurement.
{"formula": "KTlCoI4", "space_group": "P2_1/m", "property": "relaxed structure and formation energy", "method": {"name": "r²SCAN+U+rVV10 (U = 2.3 eV on Co)", "program": "our DFT code", "known_error": "On oxides and halides with a U in our tests, it missed measured formation enthalpies by 0.03 eV per atom and volumes by 2% on average. Its competing phases and elements may have used any of our builds. Put on one zero, their energies agreed within 0.13 meV per atom in nine of ten, but about one magnetic run in fifty ended in another state."}, "notes": ["A learned potential took the relaxation's first steps, and DFT finished it. No distortion of lower symmetry was looked for, except any that an order of spins or orbitals brings, so the crystal may be unstable against one.", "The values with spin–orbit coupling rest on a further run, with no atom moved and the spins started along c. All the others leave it out. In our tests on six compounds, our DFT code and VASP differed by 0.01 eV per atom on average in the coupling's effect on the formation energy.", "The hull is built from a list of measured and predicted phases of these elements, in the same method. Most of those were relaxed by a learned potential and then loosely by DFT, which in a few left the potential's cell as it was.", "The energies of the metals with a U, and of O₂, F₂ and Cl₂, each have a shift that is fitted to measured formation enthalpies.", "A label such as I1 counts that element's sites, in the structure's order.", "The formation energy is relative to bcc K, hcp Tl, Co's fitted energy and solid I₂.", "Our list of phases has no other structure of this formula, so none was compared.", "Its gap is called direct or indirect in the zone of the magnetic cell, which is twice as large as the crystal's primitive cell and folds its bands.", "In our tests on five chlorides and bromides, the gap in r²SCAN with a U was up to 1.5 eV too narrow.", "With spin–orbit coupling a gap in r²SCAN+U+rVV10 is usually too narrow, so it needn't be nearer the real one than the gap without.", "r²SCAN+U+rVV10 can choose the wrong magnetic order, or give one to a crystal that really has none."], "caution": "Some of these results are doubtful; see the notes after them.", "values": {"formation_energy_eV_per_atom": -0.811, "energy_above_hull_meV_per_atom": 4, "band_gap_eV": 2.46, "gap_is_direct": false, "least_direct_gap_eV": 2.49, "density_g_per_cm3": 4.91, "volume_Å3_per_atom": 39.15, "magnetic_order": "antiferromagnetic", "kind_of_order_is_decided_in_this_method": true, "net_moment_μB_per_formula_unit": 0.0, "formation_energy_with_spin_orbit_eV_per_atom": -0.773, "band_gap_with_spin_orbit_eV": 2.24, "dimensions_of_bonding": 3, "is_polar": false, "nearest_neighbours_Å": {"Co–I": 2.6, "K–I": 3.46, "Tl–I": 3.51}, "neighbours": {"K": "8 I (6 at 3.46 to 3.59 and 2 at 4.15 Å) and 2 Co at 4.07 and 4.13 Å [1 more I at 4.70 Å]", "Tl": "8 I (6 at 3.51 to 3.55 and 2 at 4.12 Å) [1 more I at 4.93 Å]", "Co": "4 I (1 at 2.60 and 3 at 2.61 Å) [CoI₄ tetrahedron, angles 101 to 116°]", "I1": "1 Co at 2.60 Å, 1 K at 3.46 Å and 3 Tl (1 at 3.51 and 2 at 4.12 Å)", "I2": "1 Co at 2.61 Å, 3 K (1 at 3.49 and 2 at 4.15 Å) and 1 Tl at 3.54 Å", "I3": "1 Co at 2.61 Å, 2 Tl at 3.53 and 3.55 Å and 2 K at 3.55 and 3.59 Å"}, "lowest_mixture_of_other_formulas": [{"formula": "K2CoI4", "space_group": "P2_1/m", "share_of_atoms": 0.5, "formation_energy_eV_per_atom": -1.092, "structure_is_from": "the Materials Project"}, {"formula": "Tl2CoI4", "space_group": "P2_1", "share_of_atoms": 0.5, "formation_energy_eV_per_atom": -0.536, "structure_is_from": "our own calculations"}], "energy_above_that_mixture_meV_per_atom": 4}, "structure": {"cell": {"a": 7.788, "b": 7.909, "c": 9.347, "beta": 107.82}, "sites": [["K", "2e", 0.2319, 0.25, 0.0572], ["Tl", "2e", 0.2541, 0.25, 0.5654], ["Co", "2e", 0.7803, 0.25, 0.2008], ["I", "2e", 0.5896, 0.25, 0.386], ["I", "2e", 0.5981, 0.25, 0.9154], ["I", "4f", -0.0041, 0.4956, 0.7396]], "relaxed_in": "r²SCAN+U+rVV10 (U = 2.3 eV on Co)", "before_relaxation": {"source": "a calculated one from the Alexandria database", "space_group": "P2_1/m", "cell": {"a": 7.882, "b": 8.115, "c": 9.662, "beta": 108.03}, "sites": [["K", "2e", 0.2246, 0.25, 0.0523], ["Tl", "2e", 0.2587, 0.25, 0.5672], ["Co", "2e", 0.7798, 0.25, 0.2026], ["I", "2e", 0.5858, 0.25, 0.3737], ["I", "2e", 0.6081, 0.25, 0.9283], ["I", "4f", 0.0045, 0.5014, 0.7349]]}}, "notes_on_the_results": {"notes": ["Through its 8 I, Tl shares edges with 4 Tl and 3 Co, and corners with 2 Tl and 2 Co. Through its 4 I, Co shares edges with 3 Tl, and corners with 2 Tl. That count leaves out K.", "Occupations of the d shells' natural orbitals, out of 1 for each spin, with U = 2.3 eV on Co: Co, majority 1.00 × 5 and minority 0.99 × 2, 0.15, 0.13 × 2.", "The electrons with a U may settle in several states, and this is the lowest that a search found in this cell.", "Its band edges weren't searched for again with spin–orbit coupling, so its gap with that may be too wide."]}, "run_times": {"relaxation_and_ground_state": ["The learned potential PET-OMat, first guess at the structure, which DFT may not use (14 atoms): 10 s on 4 vCPUs (AMD EPYC).", "Our DFT code, r²SCAN+U+rVV10 single point, 17 runs (spin-polarised): from 12 s (14 atoms, 24 k-points, light settings) to 29 s (28 atoms, 12 k-points, light settings) on 16 vCPUs (Intel Xeon), summing to 5.2 min.", "Our DFT code, r²SCAN+U+rVV10 single point (14 atoms, 3×3×3 k-mesh, light settings): 30 s on 4 vCPUs (Intel Xeon).", "Our DFT code, r²SCAN+U+rVV10 search for the lowest filling of the orbitals (14 atoms, 6 k-points, spin-polarised, light settings): 5.6 min on 4 vCPUs (Intel Xeon).", "Our DFT code, r²SCAN+U+rVV10 search for the lowest filling of the orbitals (28 atoms, 3 k-points, spin-polarised, light settings): 20 s on 16 vCPUs (AMD EPYC).", "Our DFT code, r²SCAN+U+rVV10 relaxation, 5 runs (spin-polarised): from 36 s (14 atoms, 3×3×3 k-mesh, 7 steps) to 90 s (14 atoms, 72 k-points, 2 steps) on 16 vCPUs (Intel Xeon), summing to 4.8 min.", "Our DFT code, r²SCAN+U+rVV10 single point with band energies, 4 runs (28 atoms, spin-polarised): from 42 s (9 k-points, bands at 13 k-points) to 2.2 min (36 k-points, bands at 53 k-points) on 16 vCPUs, summing to 5.7 min.", "Our DFT code, r²SCAN+U+rVV10+SOC single point with band energies (28 atoms, 9 k-points, bands at 13 k-points): 88 s on 16 vCPUs (Intel Xeon).", "Together these used 5.1 vCPU-hours."]}}